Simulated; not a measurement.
{"formula": "MgCd2Br6", "space_group": "C2/m", "property": "one free layer's structure and bands, and the energy to peel it off the crystal", "method": {"name": "r²SCAN+rVV10, with HSE06 for the gap that is marked so", "program": "dft", "known_error": "In our tests its exfoliation energies lay within the wide scatter of measurements for three crystals and 35% under the one measurement for a fourth, the gaps of 11 monolayers were on average a fifth narrower than tunnelling spectra give on a substrate (which itself narrows them), and the ionisation energies of three dichalcogenides were within 0.15 eV of the usual values on a substrate, so that with the narrow gaps their affinities came out 0.4 to 0.6 eV too large, while wide-gap BN's ionisation energy was 1.5 eV too small. Those tests were all without HSE06."}, "notes": ["Here k is in the reciprocal vectors of the layer's cell.", "The layer's values leave out spin–orbit coupling.", "The shortest contact between the crystal's layers is Br–Br.", "The layer was relaxed with about 14 Å of vacuum between its images, keeping its symmetry, and wasn't tested for distortions or unstable vibrations. Its cell is converged to about 0.3% by its stress, with any steps made between relaxations in fixed cells.", "The space group and the ground state are the bulk crystal's, as are the sizes of the errors in the later notes, though their warnings about the method hold for the layer too.", "The remaining notes are on the crystal's structure and ground state.", "The gap of a halide in r²SCAN+rVV10 is typically 25 to 35% too narrow, by our tests."], "caution": "Some of these results are doubtful; see the notes after them.", "values": {"exfoliation_energy_meV_per_Å2": 12.0, "exfoliation_energy_meV_per_atom": 54, "layer_band_gap_eV": 4.11, "layer_gap_is_direct": null, "layer_least_direct_gap_eV": 4.18, "layer_least_direct_gap_at": "Γ", "layer_band_gap_hse06_eV": 4.7, "layer_ionisation_energy_eV": 7.54, "layer_electron_affinity_eV": 3.43, "layer_magnetic_order": "none", "layer_thickness_between_outermost_nuclei_Å": 3.17, "layer_strain_when_freed_percent": 0.0, "layer_spacing_in_the_crystal_Å": 6.3, "shortest_contact_between_layers_Å": 3.87}, "structure": {"free_layer": {"layer_group_in_its_standard_setting": "c2/m11", "cell": {"a": 3.927, "b": 10.421, "gamma": 100.86}, "columns": ["element", "x", "y", "height_Å"], "atoms": [["Mg", 0.0, 0.0, 0.0], ["Cd", 0.6658, 0.3316, -0.01], ["Cd", 0.3342, 0.6684, 0.01], ["Br", 0.2227, 0.4454, -1.586], ["Br", 0.8927, 0.7853, -1.54], ["Br", 0.5517, 0.1035, -1.516], ["Br", 0.4483, 0.8965, 1.516], ["Br", 0.1073, 0.2147, 1.54], ["Br", 0.7773, 0.5546, 1.586]], "relaxed_in": "r²SCAN+rVV10"}, "bulk_crystal": {"cell": {"a": 16.945, "b": 3.927, "c": 7.78, "beta": 102.07}, "sites": [["Mg", "2a", 0, 0, 0], ["Cd", "4i", 0.3342, 0, 0.6683], ["Br", "4i", 0.1619, 0, 0.0786], ["Br", "4i", 0.1664, 0, 0.5833], ["Br", "4i", 0.5016, 0, 0.7631]], "relaxed_in": "r²SCAN+rVV10", "starting_structure": "a calculated one from the Alexandria database"}}, "ground_state": {"method": "r²SCAN+rVV10", "program": "dft", "energy_above_hull_meV_per_atom": 5, "magnetic_order": "none"}, "notes_on_the_results": {"notes": ["The layer's gap comes out indirect, with its valence top at k = (0, 0.5) and its conduction bottom at Γ, but by under 0.1 eV, too little for the method to settle.", "In HSE06, by the DFT code, at the same positions and without spin–orbit coupling, the layer's gap is 4.70 eV, direct or nearly so. The crystal's gap in HSE06 is 4.23 eV."]}, "run_times": {"this_property": ["r²SCAN+rVV10 single point, 9 runs (9 atoms): from 14 s (18 k-points, cell with vacuum) to 31 s (90 k-points) on 4 vCPUs (Intel Xeon), summing to 3.3 min.", "r²SCAN+rVV10 relaxation in a fixed cell, 3 runs (9 atoms, 18 k-points, cell with vacuum, 4 steps): 7 to 13 s each on 16 vCPUs, summing to 30 s.", "r²SCAN+rVV10 single point with band energies, 2 runs (9 atoms, 18 k-points, cell with vacuum): 10 s (bands at 20 k-points) and 24 s (bands at 51 k-points) on 16 vCPUs (Intel Xeon).", "r²SCAN+rVV10 single point with band energies (9 atoms, 18 k-points, bands at 10 k-points, cell with vacuum): 18 s on 4 vCPUs (Intel Xeon).", "HSE06 single point with band energies (9 atoms, 10 k-points, bands at 4 k-points, cell with vacuum): 17 s on 32 vCPUs (Intel Xeon).", "HSE06 single point with band energies (9 atoms, 25 k-points, bands at 5 k-points): 9 s on 16 vCPUs (AMD EPYC).", "Together these used 43 vCPU-minutes."]}}